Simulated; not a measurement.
{"formula": "RbKMnF6", "space_group": "F-43m", "property": "band gap", "method": {"name": "HSE06, without phonons or spin–orbit coupling", "program": "dft", "known_error": "In our tests on 44 magnetic insulators of 3d metals, HSE06 missed the measured gap, mostly an edge of absorption, by 0.7 eV on average, and was usually too wide."}, "notes": ["Excitations within a partly filled d shell can absorb light far below this gap.", "The remaining notes are on the crystal's structure and ground state.", "r²SCAN+U can choose the wrong magnetic order, or give one to a crystal that really has none."], "caution": "The crystal's structure or ground state is in some doubt; see the notes after the results.", "structure": {"cell": {"a": 8.319}, "sites": [["Rb", "4a", 0, 0, 0], ["K", "4b", 0.5, 0.5, 0.5], ["Mn", "4c", 0.25, 0.25, 0.25], ["F", "24g", 0.0322, 0.25, 0.25]], "relaxed_in": "r²SCAN+U (U = 1.7 eV on Mn)", "starting_structure": "a calculated one from the Materials Project"}, "values": {"band_gap_eV": 5.72, "gap_type": "direct", "valence_top_at": "X", "conduction_bottom_at": "X", "least_direct_gap_eV": 5.72, "sizes_of_the_largest_moments_within_atomic_spheres_μB": {"Mn": 2.53}}, "ground_state": {"method": "r²SCAN+U", "program": "dft", "energy_above_hull_meV_per_atom": 7, "band_gap_eV": 4.08, "magnetic_order": "ferromagnetic", "kind_of_order_is_decided_in_this_method": false}, "notes_on_the_results": {"notes": ["Both edges belong to the majority spin.", "The remaining notes are on the crystal's structure and ground state.", "The magnetic order is undecided, since the lowest states are too close to rank with confidence.", "The gap depends on the order: in r²SCAN+U and on the same k-points, another state, with opposed spins and no net moment, has a gap that is 0.07 eV wider."]}, "run_times": {"this_property": ["HSE06 single point (9 atoms, 4×4×4 k-mesh, spin-polarised): 15 s on 16 vCPUs (Intel Xeon)."]}}